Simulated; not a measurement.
{"material": "amorphous SiO₂/largely crystalline HfO₂ with an oxide layer of 75% Al and 25% Ga", "family": "dipole layers between amorphous silica and largely crystalline hafnia", "design": {"dopant": "Ga", "codopant": "Al", "share": 75}, "added_cations_1e14_per_cm2": {"Al": 5.44, "Ga": 1.81}, "method": "Learned potentials made this structure. NEP89 quenched the two films, and PET-MAD relaxed them, and then, with every mass set to 25 u, melted the middle of the stack at 5000 K, held it at 3200 K for 4.5 ps, cooled it to 1400 K in 9 ps and then to 100 K, and relaxed it. r²SCAN at 500 eV (PAW, Γ point, dipole correction) then relaxed it for up to 12 steps, towards 0.12 eV/Å. Atoms tagged 0 stayed where the potentials put them, and those tagged 2 moved as one body. The undoped stacks' and crystalline oxides' values were calculated beforehand in the DFT code, with the same PAW files. A threshold shift is the vacuum step of a blank, which is the same stack with a layer of HfO₂, less this stack's.", "check_against_measurements": "This method missed its check: for six elements, differences between mean shifts were 0.32 V off, where 0.25 was allowed and predicting no change gives 0.44. That supports a large change's direction, and not its size. The other quantities are unchecked. Measured with Al alone, in other stacks: +40 mV for each 10¹⁴/cm² (Suarez-Segovia et al., IEEE Electron Device Letters), and +0.12 V for 0.56 nm of its oxide (Zheng et al., IEEE Transactions on Electron Devices, 2022). No measured shift was compared for Ga.", "limits": "There is no silicon channel, gate metal or fixed charge, and the layer was put at the interface by hand. The potentials have no explicit long-range electrostatics. PET-MAD's energies favour large dipoles more than r²SCAN's do, so it probably exaggerates differences between layers. The slab's free faces can set its gap. The melt's height is fixed by an assumed volume for each oxide, which the added thickness mostly repeats.", "note": "This is one small glass. Its step scatters from glass to glass by 0.6 to 1.2 V, depending on the layer, so only the mean of many is a prediction. A state's shares are as the DFT code divides it among the atoms, and another division would give other shares.", "zero_of_the_shifts": "The blank only adds HfO₂ to HfO₂, which should shift nothing, yet its vacuum step lies 0.26 ± 0.05 V from that of the stack with no layer, for an unknown cause. So the zero of these shifts is unsure by about that much, and those from the blank were mostly more negative than the measured ones.", "threshold_shift_of_all_cells_V": {"mean": 0.193, "standard_error": 0.076, "cells": 128, "mean_from_the_stack_with_no_layer": 0.458}, "r2SCAN": {"vacuum_step_hafnia_less_silica_eV": -3.254, "slab_gap_eV": 0.782, "highest_filled_state_shares": {"Si": 0.07, "O": 0.93, "Hf": 0.0, "Al": 0.0, "Ga": 0.0}, "lowest_empty_state_shares": {"Si": 0.0, "O": 0.41, "Hf": 0.59, "Al": 0.0, "Ga": 0.0}, "threshold_shift_V": 1.162, "largest_force_left_eV_per_angstrom": 0.545, "dopants": {"Al": {"effective_coordination_number": 4.03, "oxygen_bond_angstrom": 1.802, "share_of_its_oxygens_on_Si": 0.45, "share_of_its_oxygens_on_Hf": 0.75}, "Ga": {"effective_coordination_number": 4.36, "oxygen_bond_angstrom": 1.894, "share_of_its_oxygens_on_Si": 0.0, "share_of_its_oxygens_on_Hf": 1.0}}, "Si_O_Si_bridges": 42, "oxygens_on_one_Si": 12, "O_O_bonds": 0}, "structure_from_the_learned_potentials": {"cell_angstrom": [10.5, 10.5, 28.0], "elements": "Si O Si Si Si O O O O Si O O Si O O O O O Si O O Si O O Si Si O Si O Si O O O O Si O O Si O Si O O O Si Si O Si Si Si O Si O O O Si O O O O O O O O Si O O O O O Si O O O Hf Hf Hf Hf Hf Hf O Hf O Hf O O O O O Hf Hf O O O O Hf O O O Hf O O O O O Hf O O O O Hf Hf Hf Hf O O O O O O O O Hf O Hf O O O Hf O O O O Hf O O O O Hf O Hf O O Hf O O O O O Al O O Al O O O O Ga Al Al Al Ga O Al O", "tags": "11110110001110111110001100100110001001000111100100111100011001000011011112122121111121212221122221111212121121221211221111211221112211222222122211111111111111111111", "positions_angstrom": [[8.936, 8.123, 11.876], [9.045, 9.52, 12.704], [7.406, 7.05, 14.205], [2.307, 7.296, 9.305], [8.864, 7.868, 6.167], [0.223, 2.345, 11.711], [1.556, 6.102, 10.16], [5.533, 2.681, 6.504], [7.373, 4.471, 5.864], [2.384, 2.802, 8.72], [1.976, 0.071, 11.914], [9.116, 3.776, 10.17], [4.459, 4.122, 11.478], [10.433, 10.126, 8.395], [3.879, 9.998, 9.976], [9.028, 1.224, 9.678], [8.543, 8.299, 10.329], [3.478, 1.907, 9.511], [7.611, 7.52, 9.178], [9.747, 3.645, 5.216], [7.304, 3.575, 8.309], [9.928, 2.061, 5.596], [6.506, 5.8, 14.763], [2.27, 6.747, 12.806], [4.35, 5.27, 8.624], [6.373, 3.944, 7.015], [2.235, 8.331, 10.559], [0.784, 9.171, 7.383], [3.167, 4.187, 8.505], [1.099, 6.39, 11.722], [0.584, 4.848, 11.997], [6.188, 0.344, 5.486], [8.029, 0.079, 7.331], [1.421, 7.861, 8.069], [1.256, 3.657, 11.144], [2.064, 2.247, 7.257], [4.922, 0.519, 7.838], [6.328, 1.547, 11.722], [10.311, 8.581, 6.246], [8.949, 4.845, 5.997], [3.718, 6.763, 8.704], [4.714, 5.104, 12.708], [10.392, 7.403, 11.993], [8.494, 4.554, 8.873], [4.628, 0.757, 9.386], [1.906, 10.106, 6.7], [2.13, 1.106, 6.123], [9.164, 2.312, 10.841], [5.07, 1.144, 6.338], [5.334, 5.141, 7.356], [3.043, 9.543, 11.261], [4.111, 9.101, 12.366], [6.005, 1.022, 10.214], [7.951, 5.929, 9.458], [7.746, 10.481, 5.725], [3.649, 1.097, 5.54], [9.071, 6.394, 5.492], [4.946, 4.824, 10.097], [5.376, 2.841, 11.85], [9.815, 1.931, 7.225], [0.899, 1.515, 5.125], [6.021, 0.528, 12.932], [9.45, 4.824, 7.554], [9.256, 0.728, 8.164], [8.181, 7.773, 7.652], [7.981, 8.925, 5.286], [2.842, 3.651, 11.48], [7.941, 1.999, 11.863], [8.751, 1.072, 5.008], [2.757, 6.955, 14.33], [6.105, 7.915, 9.344], [1.093, 3.186, 9.596], [10.021, 2.011, 17.098], [6.957, 9.063, 22.563], [2.003, 5.128, 16.541], [8.707, 6.479, 21.464], [5.204, 1.227, 21.461], [10.269, 3.01, 18.898], [5.205, 6.476, 21.465], [8.776, 6.775, 15.15], [3.219, 2.996, 18.777], [3.6, 6.275, 17.575], [8.774, 0.339, 17.063], [5.259, 6.749, 19.441], [1.704, 10.358, 22.932], [4.966, 3.913, 19.132], [10.46, 5.07, 20.984], [8.805, 4.272, 18.378], [10.456, 9.066, 22.564], [1.705, 6.477, 21.468], [10.452, 10.32, 20.979], [1.5, 4.117, 18.411], [1.548, 1.621, 19.257], [3.453, 10.315, 20.977], [10.456, 3.813, 22.565], [6.956, 2.34, 21.173], [1.703, 2.664, 22.989], [3.39, 3.626, 16.79], [8.15, 5.26, 16.628], [4.844, 0.323, 15.633], [8.73, 7.508, 19.433], [8.707, 7.914, 22.991], [8.645, 1.759, 19.319], [5.205, 10.356, 22.934], [6.869, 8.047, 18.934], [10.456, 7.596, 21.173], [6.945, 1.764, 17.187], [3.674, 1.313, 17.716], [8.703, 10.356, 22.938], [3.408, 7.76, 18.926], [8.707, 1.228, 21.463], [3.456, 9.063, 22.562], [0.088, 8.091, 18.912], [1.705, 7.917, 22.992], [5.594, 1.418, 19.348], [10.283, 6.974, 17.3], [6.957, 10.313, 20.978], [3.455, 7.589, 21.176], [4.961, 9.076, 18.556], [10.274, 9.967, 18.12], [1.642, 6.875, 19.422], [5.434, 0.288, 17.694], [10.455, 2.348, 21.17], [5.114, 9.51, 13.97], [8.262, 3.714, 15.467], [6.956, 7.59, 21.174], [8.702, 5.106, 22.935], [3.599, 1.964, 15.548], [5.409, 3.089, 14.934], [6.849, 6.742, 17.474], [5.206, 2.664, 22.988], [3.452, 5.063, 20.982], [6.894, 2.989, 18.91], [0.847, 3.899, 15.61], [6.953, 5.064, 20.98], [3.454, 2.34, 21.174], [5.203, 5.105, 22.938], [3.454, 3.812, 22.565], [8.707, 2.664, 22.991], [1.703, 1.229, 21.46], [7.324, 9.713, 17.837], [5.206, 7.915, 22.988], [6.956, 3.812, 22.563], [1.705, 5.107, 22.944], [1.745, 1.103, 16.218], [2.108, 9.105, 18.252], [3.713, 8.163, 14.729], [8.019, 0.899, 15.14], [1.291, 1.286, 12.89], [6.688, 8.46, 14.529], [1.356, 6.962, 15.278], [5.073, 4.82, 14.352], [2.502, 2.05, 13.936], [6.469, 4.294, 17.289], [7.889, 7.115, 12.668], [10.479, 1.176, 14.117], [5.262, 5.491, 18.005], [0.481, 2.189, 15.55], [10.218, 7.694, 15.688], [9.162, 10.441, 14.144], [1.562, 0.306, 17.877], [9.647, 9.408, 15.571], [7.062, 2.456, 15.463], [3.429, 5.53, 14.956]]}, "structure_after_r2SCAN": {"cell_angstrom": [10.5, 10.5, 28.0], "elements": "Si O Si Si Si O O O O Si O O Si O O O O O Si O O Si O O Si Si O Si O Si O O O O Si O O Si O Si O O O Si Si O Si Si Si O Si O O O Si O O O O O O O O Si O O O O O Si O O O Hf Hf Hf Hf Hf Hf O Hf O Hf O O O O O Hf Hf O O O O Hf O O O Hf O O O O O Hf O O O O Hf Hf Hf Hf O O O O O O O O Hf O Hf O O O Hf O O O O Hf O O O O Hf O Hf O O Hf O O O O O Al O O Al O O O O Ga Al Al Al Ga O Al O", "tags": "11110110001110111110001100100110001001000111100100111100011001000011011112122121111121212221122221111212121121221211221111211221112211222222122211111111111111111111", "positions_angstrom": [[8.8, 7.929, 11.767], [8.746, 9.284, 12.646], [7.215, 6.756, 13.995], [2.278, 7.229, 9.268], [8.864, 7.868, 6.167], [0.054, 2.306, 11.664], [1.424, 6.033, 10.028], [5.533, 2.681, 6.504], [7.373, 4.471, 5.864], [2.384, 2.802, 8.72], [1.668, -0.05, 11.797], [9.072, 3.788, 10.147], [4.338, 4.093, 11.414], [10.433, 10.126, 8.395], [3.49, 10.004, 9.743], [8.939, 1.205, 9.665], [8.543, 8.217, 10.237], [3.505, 1.945, 9.528], [7.488, 7.533, 9.123], [9.747, 3.645, 5.216], [7.304, 3.575, 8.309], [9.928, 2.061, 5.596], [6.311, 5.491, 14.59], [2.193, 6.572, 12.641], [4.35, 5.27, 8.624], [6.373, 3.944, 7.015], [2.22, 8.159, 10.616], [0.784, 9.171, 7.383], [3.167, 4.187, 8.505], [0.982, 6.311, 11.589], [0.442, 4.788, 11.903], [6.188, 0.344, 5.486], [8.029, 0.079, 7.331], [1.421, 7.861, 8.069], [1.147, 3.585, 11.111], [2.064, 2.247, 7.257], [4.922, 0.519, 7.838], [6.188, 1.528, 11.761], [10.311, 8.581, 6.246], [8.949, 4.845, 5.997], [3.718, 6.763, 8.704], [4.571, 5.094, 12.633], [10.298, 7.313, 11.983], [8.464, 4.588, 8.849], [4.5, 0.668, 9.364], [1.906, 10.106, 6.7], [2.13, 1.106, 6.123], [9.021, 2.324, 10.79], [5.07, 1.144, 6.338], [5.334, 5.141, 7.356], [2.827, 9.552, 11.122], [4.011, 9.439, 12.213], [5.745, 0.759, 10.417], [7.856, 5.927, 9.412], [7.746, 10.481, 5.725], [3.649, 1.097, 5.54], [9.071, 6.394, 5.492], [4.923, 4.792, 10.086], [5.222, 2.799, 11.83], [9.815, 1.931, 7.225], [0.899, 1.515, 5.125], [6.016, 0.735, 13.2], [9.45, 4.824, 7.554], [9.256, 0.728, 8.164], [8.181, 7.773, 7.652], [7.981, 8.925, 5.286], [2.728, 3.626, 11.466], [7.775, 2.013, 11.78], [8.751, 1.072, 5.008], [2.601, 6.733, 14.168], [6.029, 7.95, 9.348], [1.055, 3.105, 9.571], [9.731, 1.761, 16.886], [6.584, 8.782, 22.332], [1.536, 5.0, 16.378], [8.334, 6.198, 21.233], [4.832, 0.946, 21.231], [9.888, 2.76, 18.643], [4.832, 6.196, 21.234], [8.531, 6.434, 15.009], [2.82, 2.774, 18.559], [3.209, 6.02, 17.391], [8.39, 0.157, 17.017], [4.891, 6.45, 19.221], [1.331, 10.077, 22.702], [4.6, 3.646, 18.897], [10.087, 4.789, 20.754], [8.336, 3.891, 18.046], [10.084, 8.785, 22.333], [1.332, 6.196, 21.238], [10.08, 10.039, 20.749], [1.072, 3.887, 18.265], [1.191, 1.348, 19.033], [3.081, 10.034, 20.747], [10.083, 3.533, 22.335], [6.584, 2.059, 20.943], [1.331, 2.383, 22.758], [2.905, 3.417, 16.612], [7.689, 4.741, 16.163], [4.545, 0.109, 15.442], [8.39, 7.133, 19.146], [8.334, 7.634, 22.76], [8.27, 1.408, 19.034], [4.832, 10.075, 22.703], [6.524, 7.697, 18.638], [10.084, 7.315, 20.943], [6.526, 1.457, 16.919], [3.383, 1.136, 17.494], [8.331, 10.075, 22.707], [3.06, 7.503, 18.725], [8.334, 0.947, 21.232], [3.083, 8.782, 22.331], [-0.249, 7.763, 18.673], [1.333, 7.636, 22.761], [5.233, 1.121, 19.145], [10.269, 6.59, 17.069], [6.585, 10.032, 20.747], [3.082, 7.309, 20.945], [4.617, 8.774, 18.353], [9.899, 9.671, 17.998], [1.302, 6.605, 19.235], [5.074, 0.003, 17.505], [10.082, 2.067, 20.94], [4.953, 9.34, 13.861], [7.718, 3.169, 15.079], [6.584, 7.309, 20.944], [8.33, 4.825, 22.704], [3.24, 1.777, 15.421], [4.938, 2.836, 14.746], [6.467, 6.393, 17.217], [4.833, 2.383, 22.757], [3.079, 4.782, 20.751], [6.488, 2.704, 18.577], [0.371, 3.742, 15.49], [6.58, 4.783, 20.749], [3.082, 2.06, 20.944], [4.831, 4.824, 22.707], [3.082, 3.531, 22.334], [8.334, 2.384, 22.76], [1.33, 0.948, 21.229], [6.959, 9.404, 17.646], [4.833, 7.634, 22.758], [6.583, 3.531, 22.332], [1.333, 4.826, 22.714], [1.409, 0.818, 16.059], [1.752, 8.835, 18.054], [3.573, 7.97, 14.487], [7.745, 0.403, 15.094], [0.924, 1.126, 12.765], [6.46, 8.15, 14.3], [1.164, 6.757, 15.041], [4.78, 4.581, 14.241], [1.97, 1.982, 13.919], [5.991, 3.974, 16.97], [7.782, 6.821, 12.497], [10.126, 0.928, 13.974], [4.887, 5.231, 17.743], [0.228, 1.975, 15.324], [10.003, 7.362, 15.477], [8.97, 10.078, 14.117], [1.128, 0.011, 17.672], [9.504, 9.046, 15.462], [6.561, 1.827, 14.905], [3.182, 5.318, 14.849]]}, "run_times": ["melt and quench of 2 cells with the learned potential PET-MAD, 64 runs (164 atoms): 2,020 to 6,448 s each on 4 vCPUs (AMD EPYC, Intel Xeon).", "r²SCAN relaxation, 128 runs (164 atoms): 102 to 666 s each on 16 vCPUs (AMD EPYC, Intel Xeon).", "HSE06 single point, 4 runs (164 atoms): 408 to 1,128 s each on 16 vCPUs (AMD EPYC, Intel Xeon)."]}